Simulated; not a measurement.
{"material": "amorphous B₅₈Si₂₄Y₁₈ oxynitride with 43% N", "nominal_atomic_percent": {"B": 24.86, "N": 24.57, "O": 32.57, "Si": 10.29, "Y": 7.71}, "how_its_cells_were_made": "The learned potential PET-MAD-S 1.6 cooled 6 melts of about 99 atoms (starting temperature 3700 to 4200 K) at 100 to 120 K/ps, with its pressure corrected to DFT's, to 45% of their starting temperature, and then to 300 K in a few ps. VASP, in r²SCAN+rVV10 without spin, then relaxed each glass's atoms and volume at 0 K. Springs kept the hot anions from pairing. So fast a quench leaves more disorder than a real glass has, and the composition may really crystallise or unmix.", "caution": "Some of these results are doubtful; see the notes after them.", "cell": "Number 6 of 6. One cell's values scatter about the glass's.", "atoms_in_the_cell": {"B": 24, "N": 24, "O": 32, "Si": 10, "Y": 8}, "structure": {"method": "A learned potential's quench, last relaxed in r²SCAN+rVV10 by our DFT code.", "cubic_cell_side_angstrom": 10.742, "positions_angstrom": {"B": [[10.59, 0.36, 9.15], [8.77, 1.55, 7.92], [5.92, 8.03, 1.24], [2.22, 5.73, 9.41], [6.52, 7.61, 3.8], [0.35, 7.46, 1.67], [0.53, 9.08, 10.47], [5.09, 0.57, 4.05], [4.82, 6.78, 5.27], [3.02, 5.46, 1.06], [1.74, 1.0, 7.43], [0.38, 3.27, 1.17], [2.47, 8.86, 0.99], [5.17, 3.01, 4.4], [2.82, 0.84, 2.94], [5.86, 6.58, 9.78], [7.37, 4.11, 10.55], [2.85, 8.15, 5.56], [5.19, 2.88, 9.82], [9.77, 3.48, 3.3], [3.27, 6.3, 7.17], [2.44, 10.42, 4.44], [8.24, 8.9, 6.81], [3.91, 1.86, 6.45]], "N": [[2.18, 9.37, 5.32], [5.7, 7.43, 2.63], [3.66, 0.56, 4.08], [5.63, 7.05, 0.24], [1.22, 2.65, 0.15], [1.5, 0.39, 3.54], [1.05, 8.58, 1.02], [3.05, 1.23, 1.61], [2.49, 1.8, 6.66], [10.16, 6.68, 0.78], [4.38, 5.76, 6.26], [9.45, 1.2, 9.09], [3.42, 4.13, 1.16], [0.11, 10.37, 10.34], [0.23, 2.89, 2.52], [5.02, 4.32, 3.88], [2.54, 7.42, 6.78], [8.4, 4.97, 6.68], [7.67, 4.95, 0.91], [3.8, 7.54, 4.59], [4.45, 3.01, 5.73], [10.17, 3.6, 4.8], [0.87, 0.27, 8.07], [5.83, 1.82, 3.84]], "O": [[10.15, 4.11, 0.58], [10.4, 6.8, 6.44], [6.02, 5.91, 8.72], [2.25, 4.54, 4.79], [5.61, 2.73, 8.5], [3.28, 8.84, 2.16], [7.18, 9.59, 6.21], [8.12, 0.41, 4.22], [9.55, 4.99, 2.93], [9.29, 6.26, 8.89], [5.96, 3.58, 10.7], [3.02, 9.34, 10.61], [8.52, 2.71, 3.02], [9.44, 9.45, 6.92], [7.94, 7.6, 7.17], [6.13, 9.33, 1.11], [0.86, 5.5, 9.23], [0.58, 7.13, 2.94], [6.14, 6.91, 4.95], [7.49, 1.28, 7.51], [9.49, 2.53, 7.14], [3.09, 5.59, 8.37], [7.62, 8.44, 3.86], [7.58, 2.89, 5.4], [4.03, 2.23, 10.17], [2.57, 6.12, 10.67], [4.84, 0.91, 6.86], [5.76, 0.19, 9.27], [3.39, 6.26, 2.15], [5.71, 10.11, 4.16], [0.42, 8.1, 9.4], [8.07, 3.73, 9.48]], "Si": [[9.24, 5.28, 1.34], [2.88, 2.64, 0.63], [7.24, 9.84, 4.63], [5.97, 1.11, 8.02], [7.55, 1.94, 4.04], [8.97, 3.58, 5.96], [3.84, 4.52, 5.12], [9.03, 6.41, 7.25], [10.52, 6.66, 9.84], [3.97, 7.59, 2.91]], "Y": [[1.32, 2.44, 4.62], [4.66, 10.61, 0.29], [0.34, 5.82, 4.55], [6.25, 4.47, 7.13], [0.75, 8.86, 7.08], [5.53, 5.03, 1.79], [10.2, 3.34, 9.25], [0.64, 0.68, 1.49]]}}, "density": {"method": "The volume that VASP's r²SCAN+rVV10 gave after the learned potential's quench.", "known_error": "It was 4% from the measured density (root mean square) in 45 oxide glasses and dense films.", "g_per_cm3": 2.81}, "thermal_conductivity": {"method": "Calculated by the harmonic theory of Allen and Feldman, in r²SCAN+rVV10 without spin, by our plane-wave PAW DFT code. That relaxed the cell's atoms again at its volume, to 0.003 eV/Å, and found its force constants by perturbation theory, at 500 eV and Γ. They were interpolated to 4×4×4 wavevectors, with the long-ranged forces of the Born charges. A mode's diffusivity sums its couplings to the others by the heat flux, and we gave that sum's delta function a Gaussian's standard deviation of 1.8 meV, which is four spacings of the lower half of the modes. The modes have Bose–Einstein statistics, and the structure is frozen at every temperature. Anharmonicity, the long free paths of sound waves, any electrons' heat and a film's interfaces are left out.", "known_error": "It usually reads low, and it failed its check on films. For about 55 bulk oxide glasses at room temperature, it gave a median 0.8 of the measured value, and 0.65 to 1.1 for eight in ten. About a quarter of those were measured as diffusivities, which we multiplied by our own heat capacities. For 19 oxide and nitride films the median was 0.8 too, but that range was 0.5 to 1.6, and it predicted the changes between one laboratory's films no better than assuming none. In–Zn and In–Ga–Zn oxides read 0.45 to 0.75, and no oxide of Hf or Zr could be checked. Other temperatures are nearly unchecked, and the cold values can be much lower still, as Si₃N₄'s was at 100 K.", "at_300_k_w_per_m_k": 0.672, "along_x_y_and_z_at_300_k_w_per_m_k": [0.647, 0.674, 0.696], "by_temperature_w_per_m_k": {"100 K": 0.335, "150 K": 0.458, "200 K": 0.548, "250 K": 0.617, "300 K": 0.672, "400 K": 0.754, "500 K": 0.81, "600 K": 0.849}}, "dielectric_response": {"method": "Perturbation theory in r²SCAN+rVV10 by our DFT code, on a shifted 2×2×2 mesh, with the ions' part from the harmonic modes at Γ. One soft mode can dominate that part in a cell.", "known_error": "These weren't themselves checked against measurements. In 356 oxide cells both constants were a median 2% above those of a method in VASP, whose static constant erred by about 25% against measured oxides. That one was 1.6 to 1.8 times too high for five of nine films with much La or Zr, and only 0.4 to 0.6 of the four highest measured constants, those of Nb₂O₅, SrTa₂O₆, LaLuO₃ and a bismuth borate.", "electronic_dielectric_constant": 3.11, "static_dielectric_constant": 6.82, "mean_born_charges_e": {"B": 2.1, "N": -2.18, "O": -1.84, "Si": 3.25, "Y": 3.54}}, "notes_on_the_results": {"caution": ["In this cell, as last relaxed in r²SCAN+rVV10 by our DFT code, boron has only two neighbours within 2 Å at 2 of 24 sites. The learned potential's fast quench often leaves such atoms, which a real glass needn't have. In r²SCAN+rVV10, cells with them typically have a harmonic mode at 1,800 to 2,100 cm⁻¹, which cells without them lack."]}, "run_times": ["r²SCAN+rVV10 relaxation, perturbation theory with a field and Allen–Feldman sums in our DFT code (98 atoms): 377 s on 16 vCPUs (AMD EPYC)."]}